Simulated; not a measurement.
{"formula": "Mg2MnAsO6", "space_group": "P1", "property": "effective masses", "method": {"name": "r²SCAN+U without spin–orbit coupling or phonons, as the bare bands' conductivity masses, averaged over each edge's carriers at 300 K", "program": "The DFT code and BoltzTraP2 26.3.1"}, "notes": ["A carrier's mass is the harmonic mean over directions.", "The distance to the next band is the least at one k-point, among the states within 0.1 eV of the edge.", "The moments are held in their order, which a real crystal may have lost at 300 K. Another order, even of nearly the same energy, can halve or double a heavy mass.", "These masses can depend strongly on the U, and with the same U two codes differed by a quarter in one of our tests. Real carriers in such a crystal may hop as small polarons, which are left out.", "The remaining notes are on the crystal's structure and ground state.", "In our tests on oxides, the gap in r²SCAN with a U missed measured ones by 0.5 eV on average, and was about as often too wide as too narrow.", "r²SCAN+U can choose the wrong magnetic order, or give one to a crystal that really has none."], "caution": "Some of these results are doubtful; see the notes after them.", "values": {"electron_mass_mₑ": 5.2, "electron_masses_by_direction_mₑ": {"at 2° from c": 2.4, "at 3° from a": 7.7, "at 3° from the normal to the ac plane": 26}, "electron_density_of_states_mass_mₑ": 7.0, "effective_density_of_conduction_states_at_300_K_per_cm3": 4.7e+20, "distance_to_the_next_conduction_band_of_its_spin_eV": 1.53, "hole_mass_mₑ": 11, "hole_masses_by_direction_mₑ": {"at 10° from the normal to the ac plane": 4.7, "at 10° from [101]": 34, "at 16° from [10−1]": 44}, "hole_density_of_states_mass_mₑ": 18, "effective_density_of_valence_states_at_300_K_per_cm3": 1.9e+21, "distance_to_the_next_valence_band_of_its_spin_eV": 0.75}, "structure": {"cell": {"a": 4.936, "b": 5.054, "c": 5.236, "alpha": 62.54, "beta": 89.83, "gamma": 61.69}, "sites": [["Mg", "1a", 0, 0, 0], ["Mg", "1a", 0.4881, 0.0138, 0.4838], ["Mn", "1a", 0.2749, 0.4451, 0.8553], ["As", "1a", 0.7862, 0.4241, 0.3743], ["O", "1a", 0.0536, 0.2727, 0.1611], ["O", "1a", 0.1624, 0.2637, 0.6544], ["O", "1a", 0.424, 0.5209, 0.1594], ["O", "1a", 0.5695, 0.5253, 0.65], ["O", "1a", 0.697, 0.8619, 0.1847], ["O", "1a", 0.8845, 0.973, 0.6316]], "relaxed_in": "r²SCAN+U (U = 1.7 eV on Mn)", "starting_structure": "a calculated one from the Alexandria database"}, "ground_state": {"method": "r²SCAN+U", "program": "dft", "energy_above_hull_meV_per_atom": 92, "magnetic_order": "antiferromagnetic"}, "notes_on_the_results": {"notes": ["The gap of these bands, 1.45 eV, is well under HSE06's, 2.81, but HSE06 can overstate the gaps of such compounds, so either may be the nearer.", "The magnetic cell is twice as large as the crystal's primitive cell. That folds the bands, so the next band can be the same one, brought from another wavevector."], "on_the_method": {"known_error": "We have no test on magnets or on bands as narrow as its electrons' and holes', whose masses depend strongly on the functional and the U, and whose real carriers often hop as small polarons."}}, "run_times": {"this_property": ["r²SCAN+U single point with band energies, 5 runs (20 atoms, 192 k-points, spin-polarised): from 30 s (bands at 1 k-point) to 92 s (bands at 320 k-points) on 16 vCPUs (AMD EPYC), summing to 5.6 min.", "BoltzTraP2, band interpolation and Boltzmann transport (20 atoms, 4 bands, 410 irreducible k-points): 4 s on 4 vCPUs (AMD EPYC).", "Together these used 90 vCPU-minutes."]}}